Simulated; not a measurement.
{"formula": "RhGeTe", "space_group": "Pbca", "property": "point defect", "of": {"defect": "F on Te's site"}, "method": {"name": "HSE06 supercell at one k-point, with the atoms held where r²SCAN left them after a search in PBEsol, and corrected for its size", "program": "VASP 6.6.1, with our DFT code for the band gap and the permittivities, and pydefect 0.10.1 for the correction", "known_error": "Twenty donors' levels were 0.13 eV from measured ones on average, but the eight deeper than 0.1 eV were 0.3 off and the worst 1.2."}, "notes": ["Charges from +1 to −3 were calculated, in a supercell of 96 atoms whose images lie 12.8 Å apart. There, at one mean-value k-point, away from Γ, VASP relaxed 19 defect structures with PBEsol, and then, with r²SCAN, the best at each charge that the defect held. A relaxation stops, often at its first step in the second functional, once it is predicted to gain under 4 meV more in the first or 8 meV in the second, and that gain is counted. One that runs out of steps may have up to 50 meV left. The size correction (after Kumagai and Oba) uses a static permittivity of 26 to 29 by axis, from our DFT code's perturbation theory with r²SCAN. That functional gives this crystal a direct gap of only 0.49 eV, so the permittivity is a rough one, from a coarse k-mesh that avoids the points of high symmetry.", "VASP then ran HSE06 on three of the defect's structures and on the perfect cell, with the atoms held. Those are the states that were stable in r²SCAN or might become so, and the hybrid hasn't tested any other charge. The valence-band top is the perfect cell's highest level, moved by r²SCAN's step from its k-point to the true top, and the gap of 0.7 eV is HSE06's by our DFT code. These values leave out spin–orbit coupling, which hardly changes the ground state's gap.", "Only the nearest neighbours are listed, so longer bonds may be left out."], "caution": "Some of these results are doubtful; see the notes after them.", "values": {"host_band_gap_eV": 0.66, "stable_charges": [1, 0], "further_charges_may_be_stable": true, "transition_levels": [{"charges": "+1/0", "above_valence_band_eV": null, "below_conduction_band_eV": null}]}, "structure": {"cell": {"a": 6.39, "b": 6.423, "c": 11.611}, "sites": [["Rh", "8c", 0.0035, 0.1126, 0.1105], ["Ge", "8c", 0.1549, 0.7322, 0.5699], ["Te", "8c", 0.1161, 0.5022, 0.8261]], "relaxed_in": "r²SCAN", "starting_structure": "a calculated one from the Materials Project"}, "ground_state": {"method": "r²SCAN", "program": "our DFT code", "energy_above_hull_meV_per_atom": 0, "magnetic_order": "none"}, "notes_on_the_results": {"notes": ["A carrier is widely spread in the hybrid. In so small a cell its exchange with itself and the size correction then make its level too deep, so that isn't settled.", "As the Fermi level rises through the gap, the defect's charge goes from +1 to 0. (+1/0) isn't settled, and came out 0.62 eV above the valence-band top and 0.04 eV below the conduction-band bottom. No negative state was found to be stable in the gap (though the crossing (0/−1) lies only 0.13 eV inside the conduction band).", "Counting from the valence-band top, the study from r²SCAN's energies, in the same gap, has (+1/0) shallow, under 0.01 eV from the conduction-band bottom by a hydrogen-like model.", "At a charge of +1, it has 1 Ge at 1.90 Å, where Te had 3 Rh at 2.70 Å and 1 Ge at 2.73 Å (of which 3 Rh are now 2.91 to 3.21 Å away), and lies 0.8 Å off the site. At a charge of 0, with one unpaired electron and 45% of the atoms' spin on three Rh, it has 1 Ge at 1.89 Å, where Te had 3 Rh at 2.70 Å and 1 Ge at 2.73 Å (of which 3 Rh are now 2.96 to 3.14 Å away), and lies 0.8 Å off the site.", "At a charge of 0 a carrier has a wide orbital, which in so small a cell gains up to 0.07 eV too much by exchange with itself, so it may be bound that much less.", "At a charge of −1 the extra electrons spread widely from each of the search's usual starting structures that settled in PBEsol, whose conduction band lies too low. So four distorted starting structures were relaxed again at a k-point where that band lies 0.31 eV higher. None gave a settled structure with those electrons localised in the gap. A DX centre isn't ruled out.", "The remaining notes are on the crystal's structure and ground state.", "The ground state's band edges weren't searched for again with spin–orbit coupling, so its gap with that may be too wide.", "In r²SCAN, a gap as narrow as this crystal's is often half the real one, or less."]}, "run_times": {"this_property": ["Our DFT code, r²SCAN single point (24 atoms, 18 k-points): 15 s on 4 vCPUs (Intel Xeon 6975P-C).", "Our DFT code, HSE06 single point with band energies (24 atoms, 54 k-points, bands at 5 k-points): 7.0 min on 32 vCPUs (AMD EPYC).", "Our DFT code, HSE06 single point (24 atoms, 54 k-points): 3.8 min on 32 vCPUs (AMD EPYC).", "Our DFT code, r²SCAN single point with band energies (24 atoms, 75 k-points, bands at 4 k-points): 35 s on 4 vCPUs (Intel Xeon 6975P-C).", "Our DFT code, r²SCAN DFPT permittivity and Born charges with their ground state (24 atoms, 18 k-points): 9.4 min on 16 vCPUs (AMD EPYC).", "Our DFT code, r²SCAN DFPT Γ-point phonons with their ground state (24 atoms, 18 k-points): 90 min on 16 vCPUs (AMD EPYC).", "pydefect, finite-size charge corrections, 23 runs: 2 to 4 s each on 4 vCPUs (AMD EPYC), summing to 60 s.", "Its runs, timed or not, include those on the perfect crystal, and the semilocal search for the defect's structures."]}}